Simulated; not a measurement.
{"series": "Core levels of the products of the adsorption of F2 on the metals, nitrides and oxides that meet in selective deposition", "what_changes": "the surface", "about": "These values are gathered from the members' own records, and the series may have further members that aren't given here. A pair of members is compared in the methods that have both. The methods disagree on it if two put it in opposite orders, each by more than any stated margin, and it's otherwise too close to tell if one is within that margin. Signs are counted likewise. A percentage is null where the mean size is within the margin. Agreement between methods doesn't show that they're right.", "quantities": [{"quantity": "F 1s binding energy from the Fermi level, in eV", "methods_and_checks": ["Plane-wave PAW DFT in VASP 6.6.1, as the difference of total energies with and without a core hole, corrected on a surface for the hole's periodic images. Each functional takes the same structure, which r²SCAN+rVV10 in our DFT code relaxed, mostly from a learned potential's proposal. Each element's binding energies are tied to one measured line, so the functionals' agreement on their size shows little, and it's their changes between members that test them. The runs have a frozen core, and on our test molecules r²SCAN's 2p shifts of Al, Si, P and S were on average 6 to 7% larger than all-electron PySCF's, by up to 0.6 eV, and some metals' were off by as large a share or more. A small shift whose initial- and final-state parts nearly cancel can be off by a larger one. A member with unlike atoms of an element gives the sort that its note names. Unless the quantity names an element, that atom can be of another element from one member to the next, as the one that binds comes first. Outside metals each face has its own zero, its vacuum level, so a change of binding energy between faces includes that of their potentials, and spectra wouldn't show it as it stands. Members can differ in their site and coverage, and their own records have the known errors."], "members": [{"member": "bare Cu(111)", "note": "1s of F, bonded to 3 Cu of the surface; its sort is unchecked against measurements", "r²SCAN": 683.02, "RPBE": 683.04, "PBEsol": 683.12}, {"member": "bare Co(0001)", "note": "1s of F, bonded to 3 Co of the surface; its sort is unchecked against measurements", "r²SCAN": 683.75, "RPBE": 683.76, "PBEsol": 683.86}, {"member": "bare Ru(0001)", "note": "1s of F, bonded to 3 Ru of the surface; its sort is unchecked against measurements", "r²SCAN": 683.15, "RPBE": 683.19, "PBEsol": 683.31}, {"member": "Ru(0001), with a quarter layer of O in hcp hollows (2×2)", "note": "1s of F, bonded to Ru of the surface; its sort is unchecked against measurements", "r²SCAN": 681.96, "RPBE": 682.08, "PBEsol": 682.15}, {"member": "bare Mo(110)", "note": "1s of F, bonded to 3 Mo of the surface; its sort is unchecked against measurements", "r²SCAN": 684.66, "RPBE": 684.6, "PBEsol": 684.73}, {"member": "Mo(110), with half a layer of O in threefold hollows (2×1)", "note": "1s of F, bonded to 3 Mo of the surface; its sort is unchecked against measurements", "r²SCAN": 684.38, "RPBE": 684.34, "PBEsol": 684.48}, {"member": "bare W(110)", "note": "1s of F, bonded to 2 W of the surface; its sort is unchecked against measurements", "r²SCAN": 684.38, "RPBE": 684.38, "PBEsol": 684.49}, {"member": "bare TiN(100)", "note": "1s of F, bonded to Ti of the surface; its sort is unchecked against measurements", "r²SCAN": 683.89, "RPBE": 683.82, "PBEsol": 683.84}, {"member": "TiN(111), with a full layer of O in the places of the next N, and H on one O in three", "note": "1s of F, bonded to Ti of the surface; its sort is unchecked against measurements", "r²SCAN": 684.76, "RPBE": 684.66, "PBEsol": 684.71}], "agreement": {"margin": 0.1, "all methods": {"on_each_member's_sign": {"agree": 9, "disagree": 0}, "on_each_pair's_order": {"agree": 33, "disagree": 0, "too_close_to_tell": 3}}, "RPBE against r²SCAN": {"on_each_member's_sign": {"agree": 9, "disagree": 0}, "on_each_pair's_order": {"agree": 33, "disagree": 0, "too_close_to_tell": 3}, "mean_difference": -0.00889, "mean_absolute_difference_as_percent_of_the_mean_size": 0.0, "mean_absolute_difference_in_changes_between_members_as_percent_of_their_mean_size": 7.4}, "PBEsol against r²SCAN": {"on_each_member's_sign": {"agree": 9, "disagree": 0}, "on_each_pair's_order": {"agree": 33, "disagree": 0, "too_close_to_tell": 3}, "mean_difference": 0.0822, "mean_absolute_difference_as_percent_of_the_mean_size": 0.0, "mean_absolute_difference_in_changes_between_members_as_percent_of_their_mean_size": 8.7}}}, {"quantity": "shift from free F2's F bonded to F, in eV", "methods_and_checks": ["Plane-wave PAW DFT in VASP 6.6.1, as the difference of total energies with and without a core hole, corrected on a surface for the hole's periodic images. Each functional takes the same structure, which r²SCAN+rVV10 in our DFT code relaxed, mostly from a learned potential's proposal. Each element's binding energies are tied to one measured line, so the functionals' agreement on their size shows little, and it's their changes between members that test them. The runs have a frozen core, and on our test molecules r²SCAN's 2p shifts of Al, Si, P and S were on average 6 to 7% larger than all-electron PySCF's, by up to 0.6 eV, and some metals' were off by as large a share or more. A small shift whose initial- and final-state parts nearly cancel can be off by a larger one. A member with unlike atoms of an element gives the sort that its note names. Unless the quantity names an element, that atom can be of another element from one member to the next, as the one that binds comes first. Outside metals each face has its own zero, its vacuum level, so a change of binding energy between faces includes that of their potentials, and spectra wouldn't show it as it stands. Members can differ in their site and coverage, and their own records have the known errors."], "members": [{"member": "bare Cu(111)", "note": "1s of F, bonded to 3 Cu of the surface; counted from free F2's F bonded to F; its sort is unchecked against measurements", "r²SCAN": -8.88, "RPBE": -9.02, "PBEsol": -8.8}, {"member": "bare Co(0001)", "note": "1s of F, bonded to 3 Co of the surface; counted from free F2's F bonded to F; its sort is unchecked against measurements", "r²SCAN": -7.99, "RPBE": -8.13, "PBEsol": -7.88}, {"member": "bare Ru(0001)", "note": "1s of F, bonded to 3 Ru of the surface; counted from free F2's F bonded to F; its sort is unchecked against measurements", "r²SCAN": -8.55, "RPBE": -8.62, "PBEsol": -8.36}, {"member": "Ru(0001), with a quarter layer of O in hcp hollows (2×2)", "note": "1s of F, bonded to Ru of the surface; counted from free F2's F bonded to F; its sort is unchecked against measurements", "r²SCAN": -9.57, "RPBE": -9.57, "PBEsol": -9.39}, {"member": "bare Mo(110)", "note": "1s of F, bonded to 3 Mo of the surface; counted from free F2's F bonded to F; its sort is unchecked against measurements", "r²SCAN": -7.45, "RPBE": -7.62, "PBEsol": -7.37}, {"member": "Mo(110), with half a layer of O in threefold hollows (2×1)", "note": "1s of F, bonded to 3 Mo of the surface; counted from free F2's F bonded to F; its sort is unchecked against measurements", "r²SCAN": -7.27, "RPBE": -7.43, "PBEsol": -7.21}, {"member": "bare W(110)", "note": "1s of F, bonded to 2 W of the surface; counted from free F2's F bonded to F; its sort is unchecked against measurements", "r²SCAN": -7.45, "RPBE": -7.61, "PBEsol": -7.43}, {"member": "bare TiN(100)", "note": "1s of F, bonded to Ti of the surface; counted from free F2's F bonded to F; its sort is unchecked against measurements", "r²SCAN": -10.15, "RPBE": -10.23, "PBEsol": -10.1}, {"member": "TiN(111), with a full layer of O in the places of the next N, and H on one O in three", "note": "1s of F, bonded to Ti of the surface; counted from free F2's F bonded to F; its sort is unchecked against measurements", "r²SCAN": -8.5, "RPBE": -8.66, "PBEsol": -8.57}, {"member": "Si(100)-(2×1), with one H on each dimer atom", "note": "1s of F, bonded to Si of the surface; counted from free F2's F bonded to F", "r²SCAN": -6.03, "HSE06": -6.12, "PBEsol": -6.22}, {"member": "β-Si₃N₄(0001) with 6.0 NH₂ and 6.0 NH per nm²", "note": "1s of F, bonded to Si of the surface; counted from free F2's F bonded to F; its sort is unchecked against measurements", "r²SCAN": -6.82, "HSE06": -6.91, "PBEsol": -6.98}, {"member": "hydroxylated monoclinic HfO₂(-111), with 2.3 terminal OH and 2.3 bridging OH per nm²", "note": "1s of F, bonded to Hf of the surface; counted from free F2's F bonded to F; its sort is unchecked against measurements", "r²SCAN": -7.56, "HSE06": -7.62, "PBEsol": -7.6}, {"member": "amorphous SiO₂ with 4.1 OH per nm²", "note": "1s of F, bonded to O of the surface; counted from free F2's F bonded to F; its own record has a doubt; its sort is unchecked against measurements. Its energy was slow to settle, probably as electrons drifted into a level that the hole pulls down, so every functional's value may include some or all of that transfer. Its values, but for PBEsol's, are from a second start, which stops sooner, with less transfer of electrons, and where a transfer is real the first may be the better.", "r²SCAN": -3.93, "HSE06": -3.54, "PBEsol": -4.25}, {"member": "α-cristobalite SiO₂(101) with 4.9 single silanols per nm²", "note": "1s of F, bonded to Si of the surface; counted from free F2's F bonded to F; its sort is unchecked against measurements", "r²SCAN": -4.31, "HSE06": -4.34, "PBEsol": -4.48}, {"member": "amorphous SiO₂ with 4.1 Si–CH₃ per nm²", "note": "1s of F, bonded to Si of the surface; counted from free F2's F bonded to F; its sort is unchecked against measurements", "r²SCAN": -5.09, "HSE06": -5.14, "PBEsol": -5.25}, {"member": "α-cristobalite SiO₂(101) with 2.4 OSiMe₃ and 2.4 OH per nm²", "note": "1s of F, bonded to Si of the surface; counted from free F2's F bonded to F; its sort is unchecked against measurements", "r²SCAN": -5.49, "HSE06": -5.55, "PBEsol": -5.65}], "agreement": {"margin": 0.1, "all methods": {"on_each_member's_sign": {"agree": 16, "disagree": 0}, "on_each_pair's_order": {"agree": 118, "disagree": 0, "too_close_to_tell": 2}}, "PBEsol against r²SCAN": {"on_each_member's_sign": {"agree": 16, "disagree": 0}, "on_each_pair's_order": {"agree": 118, "disagree": 0, "too_close_to_tell": 2}, "mean_difference": -0.0312, "mean_absolute_difference_as_percent_of_the_mean_size": 1.8, "mean_absolute_difference_in_changes_between_members_as_percent_of_their_mean_size": 8.2}, "RPBE against r²SCAN": {"on_each_member's_sign": {"agree": 9, "disagree": 0}, "on_each_pair's_order": {"agree": 34, "disagree": 0, "too_close_to_tell": 2}, "mean_difference": -0.12, "mean_absolute_difference_as_percent_of_the_mean_size": 1.4, "mean_absolute_difference_in_changes_between_members_as_percent_of_their_mean_size": 5.3}, "HSE06 against r²SCAN": {"on_each_member's_sign": {"agree": 7, "disagree": 0}, "on_each_pair's_order": {"agree": 21, "disagree": 0}, "mean_difference": 0.00143, "mean_absolute_difference_as_percent_of_the_mean_size": 2.0, "mean_absolute_difference_in_changes_between_members_as_percent_of_their_mean_size": 9.3}}}, {"quantity": "shift from the substrate's own line, of a surface atom that the species has changed, in eV", "methods_and_checks": ["Plane-wave PAW DFT in VASP 6.6.1, as the difference of total energies with and without a core hole, corrected on a surface for the hole's periodic images. Each functional takes the same structure, which r²SCAN+rVV10 in our DFT code relaxed, mostly from a learned potential's proposal. Each element's binding energies are tied to one measured line, so the functionals' agreement on their size shows little, and it's their changes between members that test them. The runs have a frozen core, and on our test molecules r²SCAN's 2p shifts of Al, Si, P and S were on average 6 to 7% larger than all-electron PySCF's, by up to 0.6 eV, and some metals' were off by as large a share or more. A small shift whose initial- and final-state parts nearly cancel can be off by a larger one. A member with unlike atoms of an element gives the sort that its note names. Unless the quantity names an element, that atom can be of another element from one member to the next, as the one that binds comes first. Outside metals each face has its own zero, its vacuum level, so a change of binding energy between faces includes that of their potentials, and spectra wouldn't show it as it stands. Members can differ in their site and coverage, and their own records have the known errors."], "members": [{"member": "bare Cu(111)", "note": "2p3/2 of surface Cu bonded to 9 Cu, and to F of the species; its sort is unchecked against measurements", "r²SCAN": -0.45, "RPBE": -0.46, "PBEsol": -0.46}, {"member": "bare Co(0001)", "note": "2p3/2 of surface Co bonded to 9 Co, and to F of the species; its own record has a doubt; its sort is unchecked against measurements", "r²SCAN": -0.11, "RPBE": -0.19, "PBEsol": -0.2}, {"member": "bare Ru(0001)", "note": "3d5/2 of surface Ru bonded to 9 Ru, and to F of the species; its sort is unchecked against measurements", "r²SCAN": -0.25, "RPBE": -0.25, "PBEsol": -0.22}, {"member": "Ru(0001), with a quarter layer of O in hcp hollows (2×2)", "note": "3d5/2 of surface Ru bonded to 9 Ru, and to F of the species; its sort is unchecked against measurements", "r²SCAN": 0.05, "RPBE": 0.06, "PBEsol": 0.09}, {"member": "bare Mo(110)", "note": "3d5/2 of surface Mo bonded to 10 Mo, and to 2 F of the species; its sort is unchecked against measurements", "r²SCAN": 0.13, "RPBE": 0.1, "PBEsol": 0.12}, {"member": "Mo(110), with half a layer of O in threefold hollows (2×1)", "note": "3d5/2 of surface Mo bonded to O and 10 Mo, and to F of the species; its sort is unchecked against measurements", "r²SCAN": 0.23, "RPBE": 0.18, "PBEsol": 0.19}, {"member": "bare W(110)", "note": "4f7/2 of surface W bonded to 10 W, and to F of the species; its sort is unchecked against measurements", "r²SCAN": 0.03, "RPBE": 0.04, "PBEsol": 0.05}, {"member": "bare TiN(100)", "note": "2p3/2 of surface Ti bonded to 5 N, and to F of the species; its sort is unchecked against measurements", "r²SCAN": 0.9, "RPBE": 0.8, "PBEsol": 0.78}, {"member": "TiN(111), with a full layer of O in the places of the next N, and H on one O in three", "note": "2p3/2 of surface Ti bonded to 3 O, and to 2 F of the species; its sort is unchecked against measurements", "r²SCAN": 1.76, "RPBE": 1.6, "PBEsol": 1.56}, {"member": "Si(100)-(2×1), with one H on each dimer atom", "note": "2p3/2 of surface Si bonded to 2 Si, and to 2 F of the species", "r²SCAN": 2.33, "HSE06": 2.33, "PBEsol": 2.08}, {"member": "β-Si₃N₄(0001) with 6.0 NH₂ and 6.0 NH per nm²", "note": "2p3/2 of surface Si bonded to 3 N, and to F of the species; its sort is unchecked against measurements", "r²SCAN": 0.74, "HSE06": 0.75, "PBEsol": 0.7}, {"member": "hydroxylated monoclinic HfO₂(-111), with 2.3 terminal OH and 2.3 bridging OH per nm²", "note": "4f7/2 of surface Hf bonded to 6 O, and to F of the species; its sort is unchecked against measurements", "r²SCAN": 0.1, "HSE06": 0.11, "PBEsol": 0.1}, {"member": "amorphous SiO₂ with 4.1 OH per nm²", "note": "2p3/2 of surface Si bonded to 3 O, and to F of the species; its sort is unchecked against measurements", "r²SCAN": 0.28, "HSE06": 0.29, "PBEsol": 0.29}, {"member": "α-cristobalite SiO₂(101) with 4.9 single silanols per nm²", "note": "2p3/2 of surface Si bonded to 3 O, and to F of the species; its sort is unchecked against measurements", "r²SCAN": 0.42, "HSE06": 0.44, "PBEsol": 0.41}, {"member": "amorphous SiO₂ with 4.1 Si–CH₃ per nm²", "note": "2p3/2 of surface Si bonded to 2 O and C, and to F of the species; its sort is unchecked against measurements", "r²SCAN": -0.37, "HSE06": -0.35, "PBEsol": -0.31}, {"member": "α-cristobalite SiO₂(101) with 2.4 OSiMe₃ and 2.4 OH per nm²", "note": "2p3/2 of surface Si bonded to O and 2 C, and to F of the species; its sort is unchecked against measurements", "r²SCAN": -0.9, "HSE06": -0.88, "PBEsol": -0.78}], "agreement": {"margin": 0.1, "all methods": {"on_each_member's_sign": {"agree": 12, "disagree": 0, "too_close_to_tell": 4}, "on_each_pair's_order": {"agree": 106, "disagree": 0, "too_close_to_tell": 14}}, "PBEsol against r²SCAN": {"on_each_member's_sign": {"agree": 13, "disagree": 0, "too_close_to_tell": 3}, "on_each_pair's_order": {"agree": 106, "disagree": 0, "too_close_to_tell": 14}, "mean_difference": -0.0306, "mean_absolute_difference_as_percent_of_the_mean_size": 11.6, "mean_absolute_difference_in_changes_between_members_as_percent_of_their_mean_size": 11.8}, "RPBE against r²SCAN": {"on_each_member's_sign": {"agree": 6, "disagree": 0, "too_close_to_tell": 3}, "on_each_pair's_order": {"agree": 31, "disagree": 0, "too_close_to_tell": 5}, "mean_difference": -0.0456, "mean_absolute_difference_as_percent_of_the_mean_size": 11.5, "mean_absolute_difference_in_changes_between_members_as_percent_of_their_mean_size": 9.3}, "HSE06 against r²SCAN": {"on_each_member's_sign": {"agree": 6, "disagree": 0, "too_close_to_tell": 1}, "on_each_pair's_order": {"agree": 21, "disagree": 0}, "mean_difference": 0.0129, "mean_absolute_difference_as_percent_of_the_mean_size": 1.8, "mean_absolute_difference_in_changes_between_members_as_percent_of_their_mean_size": 0.7}}}, {"quantity": "F 1s binding energy from the clean face's vacuum level, in eV", "methods_and_checks": ["Plane-wave PAW DFT in VASP 6.6.1, as the difference of total energies with and without a core hole, corrected on a surface for the hole's periodic images. Each functional takes the same structure, which r²SCAN+rVV10 in our DFT code relaxed, mostly from a learned potential's proposal. Each element's binding energies are tied to one measured line, so the functionals' agreement on their size shows little, and it's their changes between members that test them. The runs have a frozen core, and on our test molecules r²SCAN's 2p shifts of Al, Si, P and S were on average 6 to 7% larger than all-electron PySCF's, by up to 0.6 eV, and some metals' were off by as large a share or more. A small shift whose initial- and final-state parts nearly cancel can be off by a larger one. A member with unlike atoms of an element gives the sort that its note names. Unless the quantity names an element, that atom can be of another element from one member to the next, as the one that binds comes first. Outside metals each face has its own zero, its vacuum level, so a change of binding energy between faces includes that of their potentials, and spectra wouldn't show it as it stands. Members can differ in their site and coverage, and their own records have the known errors."], "members": [{"member": "Si(100)-(2×1), with one H on each dimer atom", "note": "1s of F, bonded to Si of the surface", "r²SCAN": 690.72, "HSE06": 690.61, "PBEsol": 690.63}, {"member": "β-Si₃N₄(0001) with 6.0 NH₂ and 6.0 NH per nm²", "note": "1s of F, bonded to Si of the surface; its sort is unchecked against measurements", "r²SCAN": 689.93, "HSE06": 689.82, "PBEsol": 689.86}, {"member": "hydroxylated monoclinic HfO₂(-111), with 2.3 terminal OH and 2.3 bridging OH per nm²", "note": "1s of F, bonded to Hf of the surface; its sort is unchecked against measurements", "r²SCAN": 689.19, "HSE06": 689.11, "PBEsol": 689.25}, {"member": "amorphous SiO₂ with 4.1 OH per nm²", "note": "1s of F, bonded to O of the surface; its own record has a doubt; its sort is unchecked against measurements. Its energy was slow to settle, probably as electrons drifted into a level that the hole pulls down, so every functional's value may include some or all of that transfer. Its values, but for PBEsol's, are from a second start, which stops sooner, with less transfer of electrons, and where a transfer is real the first may be the better.", "r²SCAN": 692.82, "HSE06": 693.19, "PBEsol": 692.59}, {"member": "α-cristobalite SiO₂(101) with 4.9 single silanols per nm²", "note": "1s of F, bonded to Si of the surface; its sort is unchecked against measurements", "r²SCAN": 692.44, "HSE06": 692.4, "PBEsol": 692.36}, {"member": "amorphous SiO₂ with 4.1 Si–CH₃ per nm²", "note": "1s of F, bonded to Si of the surface; its sort is unchecked against measurements", "r²SCAN": 691.66, "HSE06": 691.59, "PBEsol": 691.6}, {"member": "α-cristobalite SiO₂(101) with 2.4 OSiMe₃ and 2.4 OH per nm²", "note": "1s of F, bonded to Si of the surface; its sort is unchecked against measurements", "r²SCAN": 691.26, "HSE06": 691.18, "PBEsol": 691.19}], "agreement": {"margin": 0.1, "all methods": {"on_each_member's_sign": {"agree": 7, "disagree": 0}, "on_each_pair's_order": {"agree": 21, "disagree": 0}}, "HSE06 against r²SCAN": {"on_each_member's_sign": {"agree": 7, "disagree": 0}, "on_each_pair's_order": {"agree": 21, "disagree": 0}, "mean_difference": -0.0171, "mean_absolute_difference_as_percent_of_the_mean_size": 0.0, "mean_absolute_difference_in_changes_between_members_as_percent_of_their_mean_size": 9.4}, "PBEsol against r²SCAN": {"on_each_member's_sign": {"agree": 7, "disagree": 0}, "on_each_pair's_order": {"agree": 21, "disagree": 0}, "mean_difference": -0.0771, "mean_absolute_difference_as_percent_of_the_mean_size": 0.0, "mean_absolute_difference_in_changes_between_members_as_percent_of_their_mean_size": 5.6}}}]}